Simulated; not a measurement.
{"formula": "Fe2Ni6Au", "space_group": "C2/m", "property": "magnetocrystalline anisotropy and orbital moments", "method": {"name": "r²SCAN with spin–orbit coupling, in the projected form, by second variation, summed by tetrahedra", "program": "dft", "known_error": "On 20 ferromagnetic metals in our tests, given their measured structures and orders, it had the measured easy direction for 16 and the anisotropy constant within a factor of two for 10, but another order can reverse its sign. r²SCAN has no unique form for spins that can tilt. On 60 random magnets with small cells, in the DFT code but with smearing, older PAW data and coarser k-meshes, the spin–orbit part in its multicollinear form, which we trust less, differed from the projected form's by a median of 21%, and had the other sign for 6. In the projected form, second variation came within 10% of self-consistent runs for 56 of the 58 of those that had both."}, "notes": ["The anisotropy field is 2K/M, the magnetic hardness is √(K/μ₀M²), and the bound on the energy product is for a coercivity as large as that field.", "With so heavy an element, second variation can be a third off a self-consistent result.", "The anisotropy is for 0 K, and includes the dipolar energy. We haven't tested the orbital moments against measurements.", "An element's sites are numbered as they come in the structure.", "The remaining notes are on the crystal's structure and ground state.", "r²SCAN puts the magnetic metals Cr, Fe and Co too low in energy beside many of their compounds, so one that has been made can seem unstable, most of all where that element is among its competing phases.", "r²SCAN can give a metal moments that are too large, or that the real one lacks, and can choose the wrong order."], "structure": {"cell": {"a": 7.995, "b": 3.592, "c": 7.65, "beta": 107.65}, "sites": [["Fe", "4i", 0.3196, 0, 0.762], ["Ni", "4i", 0.0037, 0, 0.344], ["Ni", "4i", 0.3358, 0, 0.4496], ["Ni", "4i", 0.3365, 0, 0.126], ["Au", "2a", 0, 0, 0]], "relaxed_in": "r²SCAN", "starting_structure": "a calculated one from the Alexandria database"}, "values": {"anisotropy_constant_MJ_per_m3": 0.32, "anisotropy_energy_meV_per_magnetic_atom": 0.026, "easy_axis": "[−0.59 0 1]", "hard_axis": "[1 0 0.81]", "direction_is_clear_of_the_k_point_error": true, "anisotropy_field_T": 0.71, "magnetic_hardness_parameter": 0.55, "bound_on_the_energy_product_kJ_per_m3": 263, "spin_magnetisation_T": 1.15, "orbital_moments_μB": {"spins along [−0.59 0 1]": {"Fe": 0.052, "Ni1": 0.048, "Ni2": 0.052, "Ni3": 0.047, "Au": 0.034}, "spins along b": {"Fe": 0.056, "Ni1": 0.044, "Ni2": 0.051, "Ni3": 0.038, "Au": 0.034}}}, "ground_state": {"method": "r²SCAN", "program": "dft", "energy_above_hull_meV_per_atom": 93, "magnetic_order": "ferromagnetic"}, "notes_on_the_results": {"notes": ["Spin–orbit coupling is added to the collinear state by second variation. In r²SCAN the spin moments within atomic spheres are Fe 3.17, Ni1 0.78, Ni2 0.80, Ni3 0.70, Au 0.07 μB. The magnetic atoms are taken to be those of Fe, Ni1, Ni2 and Ni3.", "The easiest direction is [−0.59 0 1]. Spins along b cost 0.0264 meV per magnetic atom more, and along [1 0 0.81], the hardest, 0.0736. The barrier between the first two is K = 0.323 MJ/m³, to within about 0.037 from the k-points and how they are summed.", "In meV per magnetic atom, the energy along b less that along [−0.59 0 1] is made of +0.0209 from spin–orbit coupling in second variation with smearing, +0.0061 from removing the smearing and −0.0006 from the dipolar fields between the atoms (without a sample's shape). Half the change in each element's spin–orbit energy is Fe −0.0083, Ni −0.0138, Au +0.0415. That splits what two elements cause together equally between them, and would add up to the first part if second order were exact.", "Orbital moments are means over a site's atoms, projected on orthogonalised (Löwdin) atomic orbitals, in second variation, and positive where parallel to the atom's spin.", "The dipolar part is summed over the spin density of the run without spin–orbit coupling. It leaves out each atom's field on itself, taking an atom to be all the points that lie nearest to it.", "In its projected form, r²SCAN sees the spin density only along the direction that is being tested, so a tilt of the spins away from that direction has no exchange field.", "The finest k-mesh has 14,580 points. The directions' energies are summed on it by tetrahedra, which have no smearing but converge more slowly with the k-mesh. The density, the spin and orbital moments and the elements' shares have a Gaussian smearing of 0.1 eV. The PAW data and the cutoff, of 561 eV, are the defaults of the DFT code."]}, "run_times": {"this_property": ["r²SCAN single point (9 atoms, 540 k-points, spin-polarised): 36 s on 8 vCPUs (Intel Xeon).", "NumPy and SciPy, dipolar sum over the spin density: 4 s on 8 vCPUs (Intel Xeon).", "r²SCAN single point with force-theorem magnetic anisotropy, continued from the converged state, 2 runs (9 atoms, 540 k-points, spin-polarised): 6.8 min (4,320-point k-mesh for the non-self-consistent bands) and 16 min (14,580-point k-mesh for the non-self-consistent bands) on 8 vCPUs (Intel Xeon).", "Together these used 3.2 vCPU-hours."]}}